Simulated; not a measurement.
{"formula": "BaRh2GeAs", "space_group": "I4mm", "property": "plasma frequency and Fermi velocity", "method": {"name": "r²SCAN", "program": "The DFT code and BoltzTraP2 26.3.1", "known_error": "In our tests on 28 metals, its plasma frequencies missed the measured ones by 13% in the median and were mostly too high, most of all in the magnets Fe and FeSn, at 1.7 and 2.6 times the measured."}, "notes": ["BoltzTraP2 interpolated the bands from 180 irreducible k-points. The sums over the Fermi surface are at 300 K, without spin–orbit coupling. The plasma frequency is Drude's, unscreened. All electrons are taken to have one mean free path λ, which isn't calculated. Correlations that make electrons heavier are left out."], "structure": {"cell": {"a": 4.093, "c": 12.914}, "sites": [["Ba", "2a", 0, 0, 0], ["Rh", "4b", 0, 0.5, 0.2463], ["Ge", "2a", 0, 0, 0.3491], ["As", "2a", 0, 0, 0.6451]], "relaxed_in": "r²SCAN", "starting_structure": "a calculated one from the Open Quantum Materials Database"}, "values": {"plasma_frequency_eV": 3.41, "rms_fermi_velocity_1e5_m_per_s": 4.61, "resistivity_times_mean_free_path_1e-16_ohm_m2": 21.0, "lowest_plasma_frequency_eV": 2.56, "highest_plasma_frequency_eV": 3.76, "resistivity_times_mean_free_path_along_best_axis_1e-16_ohm_m2": 17.7, "resistivity_times_mean_free_path_along_worst_axis_1e-16_ohm_m2": 33.9}, "ground_state": {"method": "r²SCAN", "program": "dft", "energy_above_hull_meV_per_atom": 0, "magnetic_order": "none"}, "notes_on_the_results": {"notes": ["The plasma frequency is 3.76 eV in the ab plane and 2.56 along c, with a root mean square of 3.41. On their own k-mesh, these sums have 0.45 states per eV and atom at the Fermi level.", "The resistivity times λ is 17.7 × 10⁻¹⁶ Ω m² in the ab plane and 33.9 along c, with a harmonic mean of 21.0."]}, "run_times": {"this_property": ["r²SCAN single point with band energies, 3 runs (5 atoms, 400 k-points): from 19 s (bands at 87 k-points) to 52 s (bands at 320 k-points) on 4 vCPUs (AMD EPYC), summing to 99 s.", "BoltzTraP2, band interpolation and Boltzmann transport, 2 runs (5 atoms, 5 bands): 3 s (87 irreducible k-points) and 3 s (180 irreducible k-points) on 4 vCPUs (AMD EPYC).", "Together these used 7.0 vCPU-minutes."]}}